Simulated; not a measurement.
{"formula": "CdTcO4", "space_group": "C2/c", "property": "a calculation that gave no result", "of": {"calculation": "magnetocrystalline anisotropy", "settings": {"functional": "r2SCAN", "self-consistent": false}}, "method": {"name": "magnetocrystalline anisotropy, for the crystal as relaxed in r²SCAN", "program": "dft"}, "notes": ["The remaining notes are on the crystal's structure and ground state.", "r²SCAN can choose the wrong magnetic order, or give one to a crystal that really has none."], "caution": "The crystal's structure or ground state is in some doubt; see the notes after the results.", "structure": {"cell": {"a": 6.991, "b": 11.345, "c": 4.96, "beta": 131.66}, "sites": [["Cd", "4e", 0, 0.132, 0.25], ["Tc", "4e", 0, 0.6057, 0.25], ["O", "8f", 0.1541, 0.2995, 0.6612], ["O", "8f", 0.2376, 0.4619, 0.1837]], "relaxed_in": "r²SCAN", "starting_structure": "a calculated one from the Open Quantum Materials Database"}, "ground_state": {"method": "r²SCAN", "program": "dft", "energy_above_hull_meV_per_atom": 11, "magnetic_order": "antiferromagnetic", "kind_of_order_is_decided_in_this_method": false}, "notes_on_the_results": {"notes": ["The anisotropy is not settled, since second variation couldn't be solved, and self-consistent runs alone aren't made for an order of so low a symmetry. The finest k-mesh has 60 points, with a smearing of 0.05 eV.", "The remaining notes are on the crystal's structure and ground state.", "The crystal's relaxation began in space group I4_1/a with 12 atoms in the primitive cell, and didn't keep that symmetry.", "The magnetic order is undecided, since the states that were compared may fill their orbitals differently.", "Without a U, the gap in r²SCAN of a compound with moments on an open d shell can be several times too narrow."]}, "run_times": {"this_calculation": ["r²SCAN single point with force-theorem magnetic anisotropy, stopped by an error (24 atoms, 60 k-points, spin-polarised): 4.0 min on 16 vCPUs (Intel Xeon).", "r²SCAN single point (24 atoms, 60 k-points, spin-polarised): 59 s on 16 vCPUs (Intel Xeon).", "pymatgen, Ewald sums of magnetic dipoles: 1 s on 4 vCPUs (AMD EPYC).", "Together these used 79 vCPU-minutes."]}}